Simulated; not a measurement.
{"formula": "LiBeP", "space_group": "P4/nmm", "property": "point defect", "of": {"defect": "Cu on Be's site"}, "method": {"name": "HSE06 supercell at one k-point, with the atoms held where r²SCAN left them after a search in PBEsol, and corrected for its size", "program": "VASP 6.6.1, with our DFT code for the band gap and the permittivities, and pydefect 0.10.1 for the correction"}, "notes": ["Charges from +1 to −3 were calculated, in a supercell of 60 atoms whose images lie 10.1 Å apart. There, at one mean-value k-point, away from Γ, VASP relaxed 13 defect structures with PBEsol, and then, with r²SCAN, the best at each charge that the defect held. A relaxation stops, often at its first step in the second functional, once it is predicted to gain under 4 meV more in the first or 8 meV in the second, and that gain is counted. One that runs out of steps may have up to 50 meV left. The size correction (after Kumagai and Oba) uses a static permittivity of 10.9 to 16.4 by axis.", "Where Cu has a partly filled d or f shell, its levels are less sure, since its structures and spins come from semilocal functionals, and a hybrid too can misplace such a shell.", "Only the nearest neighbours are listed, so longer bonds may be left out.", "The remaining notes are on the crystal's structure and ground state.", "The gap in r²SCAN is typically 20 to 30% too narrow, by our tests."], "caution": "Some of these results are doubtful; see the notes after them.", "structure": {"origin_choice": 2, "cell": {"a": 3.608, "c": 6.003}, "sites": [["Li", "2c", 0.25, 0.25, 0.3535], ["Be", "2a", 0.75, 0.25, 0], ["P", "2c", 0.25, 0.25, 0.783]], "relaxed_in": "r²SCAN", "starting_structure": "a measured one from the Crystallography Open Database"}, "values": {"host_band_gap_eV": 1.77, "stable_charges": [0, -1], "transition_levels": [{"charges": "0/-1", "above_valence_band_eV": null, "below_conduction_band_eV": null}]}, "ground_state": {"method": "r²SCAN", "program": "our DFT code", "energy_above_hull_meV_per_atom": 0, "magnetic_order": "none"}, "notes_on_the_results": {"notes": ["VASP then ran HSE06 on three of the defect's structures and on the perfect cell, with the atoms held. Those are the states that were stable in r²SCAN or might become so, with any other spin that lay lowest in PBEsol but that neither of the two could hold, and the hybrid hasn't tested any other charge. The valence-band top is the perfect cell's highest level, moved by r²SCAN's step from its k-point to the true top, and the gap of 1.8 eV is HSE06's by our DFT code.", "A carrier is widely spread in the hybrid. In so small a cell its exchange with itself and the size correction then make its level too deep, so that isn't settled. In our tests such acceptors came out 0.15 to 0.35 eV deeper than measured.", "A charge of +1 isn't counted, since its last carriers are probably the band's own, which only so small a cell holds near the defect.", "As the Fermi level rises through the gap, the defect's charge seems to go from +1 to 0, then −1. (+1/0) isn't settled, and came out 0.07 eV above the valence-band top and 1.70 eV below the conduction-band bottom. (0/−1) isn't settled, and came out 0.35 eV above the valence-band top and 1.42 eV below the conduction-band bottom.", "Counting from the valence-band top, the study from r²SCAN's energies, in the same gap, has (0/−1) at 0.22 eV.", "At a charge of −1, it has 4 P at 2.34 Å, 4 Be at 2.52 Å and 4 Li at 2.72 Å, where Be had 4 P at 2.23 Å, 4 Be at 2.55 Å and 4 Li at 2.79 Å. At a charge of 0, with one unpaired electron, it has 4 P at 2.34 Å, 4 Be at 2.52 Å and 4 Li at 2.74 Å, where Be had 4 P at 2.23 Å, 4 Be at 2.55 Å and 4 Li at 2.79 Å. At a charge of +1, it has 4 P at 2.33 Å, 4 Be at 2.51 to 2.54 Å and 4 Li at 2.75 Å, where Be had 4 P at 2.23 Å, 4 Be at 2.55 Å and 4 Li at 2.79 Å.", "At a charge of +1 and 0 a carrier has a wide orbital, which in so small a cell gains up to 0.17 eV too much by exchange with itself, so it may be bound that much less."], "on_the_method": {"known_error": "Only two deep acceptors' levels were checked, which were 0.06 and 0.13 eV deeper than measured."}}, "run_times": {"this_property": ["Our DFT code, r²SCAN single point (6 atoms, 128 k-points): 7 s on 4 vCPUs (Intel Xeon Platinum 8259CL).", "Our DFT code, HSE06 single point with band energies (6 atoms, 128 k-points, bands at 3 k-points): 17 s on 16 vCPUs (AMD EPYC).", "Our DFT code, r²SCAN single point with band energies (6 atoms, 216 k-points, bands at 4 k-points): 5 s on 4 vCPUs (AMD EPYC).", "Our DFT code, r²SCAN DFPT Γ-point phonons, permittivity and Born charges with their ground state (6 atoms, 192 k-points, 600-point k-mesh for the density and further k-points of its own for the field's response): 35 s on 4 vCPUs (AMD EPYC).", "pydefect, finite-size charge corrections, 15 runs: 2 to 3 s each on 4 vCPUs, summing to 32 s.", "Its runs, timed or not, include those on the perfect crystal, and the semilocal search for the defect's structures."]}}